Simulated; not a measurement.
{"formula": "Sc4Bi2SbTe", "space_group": "P2/m", "property": "relaxed structure and formation energy", "method": {"name": "r²SCAN+rVV10", "program": "our DFT code"}, "notes": ["A learned potential took the relaxation's first steps, and DFT finished it. No distortion of lower symmetry was looked for, except any that an order of spins or orbitals brings, so the crystal may be unstable against one.", "The values with spin–orbit coupling rest on a further run, with no atom moved. All the others leave it out. In our tests on six compounds, our DFT code and VASP differed by 0.01 eV per atom on average in the coupling's effect on the formation energy.", "The hull is built from a list of measured and predicted phases of these elements, in the same method. Most of those were relaxed by a learned potential and then loosely by DFT, which in a few left the potential's cell as it was.", "In our tests the cohesive energies of 22 transition metals missed by 0.4 eV per atom on average, and a compound carries its elements' errors in proportion.", "Without spin–orbit coupling, which lowers free atoms of Tl, Pb, Bi and Po, the cohesive energy is too high.", "The states at the Fermi level are averaged over about 0.1 eV.", "A label such as Sc1 counts that element's sites, in the structure's order.", "The formation energy is relative to hcp Sc (ferromagnetic in r²SCAN+rVV10, unlike the real metal; the moments lower that metal by about 40 meV per Sc atom), rhombohedral Bi, rhombohedral Sb and trigonal Te.", "Our list of phases has no other structure of this formula, so none was compared."], "structure": {"cell": {"a": 7.246, "b": 4.185, "c": 7.254, "beta": 109.44}, "sites": [["Sc", "2m", 0.2443, 0, 0.7457], ["Sc", "2n", 0.2453, 0.5, 0.2506], ["Bi", "1a", 0, 0, 0], ["Bi", "1e", 0.5, 0.5, 0], ["Sb", "1f", 0, 0.5, 0.5], ["Te", "1g", 0.5, 0, 0.5]], "relaxed_in": "r²SCAN+rVV10", "before_relaxation": {"source": "a calculated one from the Alexandria database", "space_group": "P2/m", "cell": {"a": 7.288, "b": 4.216, "c": 7.295, "beta": 109.43}, "sites": [["Sc", "2m", 0.2441, 0, 0.7441], ["Sc", "2n", 0.2464, 0.5, 0.2523], ["Bi", "1a", 0, 0, 0], ["Bi", "1e", 0.5, 0.5, 0], ["Sb", "1f", 0, 0.5, 0.5], ["Te", "1g", 0.5, 0, 0.5]]}}, "values": {"formation_energy_eV_per_atom": -1.057, "energy_above_hull_meV_per_atom": 18, "cohesive_energy_eV_per_atom": 4.46, "band_gap_eV": 0.0, "states_at_fermi_level_per_eV_per_atom": 0.31, "unenhanced_sommerfeld_coefficient_mJ_per_K2_per_mol_of_atoms": 0.72, "density_g_per_cm3": 6.78, "volume_Å3_per_atom": 25.93, "magnetic_order": "none", "formation_energy_with_spin_orbit_eV_per_atom": -1.045, "band_gap_with_spin_orbit_eV": 0.0, "states_at_fermi_level_with_spin_orbit_per_eV_per_atom": 0.33, "dimensions_of_bonding": 3, "is_polar": false, "nearest_neighbours_Å": {"Sc–Sb": 2.93, "Sc–Bi": 2.95, "Sc–Te": 2.97}, "neighbours": {"Sc1": "2 Sb at 2.93 Å, 3 Bi (1 at 2.95 and 2 at 2.99 Å) and 1 Te at 2.97 Å", "Sc2": "1 Sb at 2.93 Å, 3 Bi (2 at 2.95 and 1 at 2.99 Å) and 2 Te at 2.97 Å", "Bi1": "6 Sc at 2.95 Å [octahedron]", "Bi2": "6 Sc at 2.99 Å [octahedron]", "Sb": "6 Sc at 2.93 Å [octahedron]", "Te": "6 Sc at 2.97 Å [TeSc₆ octahedron]"}, "lowest_mixture_of_other_formulas": [{"formula": "Sc2SbTe", "space_group": "P6_3/mmc", "share_of_atoms": 0.5, "formation_energy_eV_per_atom": -1.286, "structure_is_by_analogy": true}, {"formula": "ScBi", "space_group": "P6_3/mmc", "share_of_atoms": 0.5, "formation_energy_eV_per_atom": -0.864, "structure_is_from": "our own calculations"}], "energy_above_that_mixture_meV_per_atom": 18}, "notes_on_the_results": {"notes": ["No lower state came from starting with parallel spins."], "on_the_method": {"known_error": "On compounds with a large volume per atom in our tests, it missed measured formation enthalpies by 0.06 eV per atom and volumes by 1.7% on average. Its competing phases and elements may have used any of our builds. Put on one zero, their energies agreed within 0.13 meV per atom in nine of ten, but about one magnetic run in fifty ended in another state."}}, "run_times": {"relaxation_and_ground_state": ["The learned potential PET-MAD, first guess at the structure, which DFT may not use (8 atoms): 14 s on 4 vCPUs (AMD EPYC).", "Our DFT code, r²SCAN+rVV10 single point, 2 runs (8 atoms): 12 s (144 k-points, light settings) and 15 s (48 k-points, spin-polarised) on 4 vCPUs (AMD EPYC).", "Our DFT code, r²SCAN+rVV10 single point, 3 runs (8 atoms): from 7 s (144 k-points, spin-polarised, light settings) to 12 s (420 k-points) on 16 vCPUs (AMD EPYC), summing to 26 s.", "Our DFT code, r²SCAN+rVV10 relaxation (8 atoms, 200 k-points, 5 steps): 10 s on 16 vCPUs (AMD EPYC).", "Our DFT code, r²SCAN+rVV10 single point with band energies (8 atoms, 240 k-points, bands at 299 k-points): 16 s on 16 vCPUs (AMD EPYC).", "Our DFT code, r²SCAN+rVV10 single point with density of states (8 atoms, 96 k-points, 768-point k-mesh for the density of states): 13 s on 16 vCPUs (AMD EPYC).", "Our DFT code, r²SCAN+rVV10+SOC single point with density of states (8 atoms, 96 k-points, 768-point k-mesh for the density of states): 34 s on 16 vCPUs (AMD EPYC).", "Together these used 29 vCPU-minutes."]}}